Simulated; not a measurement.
{"formula": "Rb4LaNp3Se8", "space_group": "R-3m", "property": "Mössbauer parameters", "of": {"nucleus": "237Np"}, "method": {"name": "r²SCAN+rVV10", "program": "dft", "known_error": "In our tests its isomer shifts missed 6 measured ones by 6 mm/s on average, of a range of 92."}, "notes": ["The parameters are for atoms at rest. They are calculated with harder PAW data than usual. Velocities are for the γ ray of 59.54 keV. The coupling is eQVzz, for the ground level's tabulated quadrupole moment Q of +3886 mb (Stone, IAEA, INDC(NDS)-0833, 2021).", "The isomer shift is against NpAl₂, from the density at the nucleus by a straight line that is fitted to the measured shifts of 6 sites. So few sites, of which only one is in a metal, make the known error itself unsure. The one of Np(VI) was missed by 16 mm/s when it was left out of the fit. We haven't compared this nucleus's calculated couplings with measured ones.", "Spin–orbit coupling is left out, which can move the gradients at and beside Np. In our tests it moved some heavy elements' by next to nothing, and Bi's in Bi₂Se₃ by over half.", "The gradients are those of the magnetic state, whose order, uneven filling of the orbitals or slight distortion can give a site a gradient or an asymmetry that the structure's symmetry forbids.", "The remaining notes are on the crystal's structure and ground state.", "A partly filled 5f shell has several states in r²SCAN, and a calculation can end in one that is up to 0.1 eV per atom above the lowest, with another gap and another ranking of the magnetic orders.", "The ground state's moments on neptunium are the spins alone, without the orbital moments that spin–orbit coupling brings. The real moments on neptunium, and their order, may be quite different, or they may vanish.", "r²SCAN puts the filled 5f levels of neptunium too high and the empty ones too low, so the real gap may be much wider than r²SCAN's.", "With spin–orbit coupling a gap in r²SCAN+rVV10 is usually too narrow, so it needn't be nearer the real one than the gap without.", "r²SCAN+rVV10 can choose the wrong magnetic order, or give one to a crystal that really has none."], "caution": "The crystal's structure or ground state is in some doubt; see the notes after the results.", "values": {"sites": {"Np": {"isomer_shift_mm_per_s": 25, "quadrupole_coupling_mm_per_s": null}}}, "structure": {"cell": {"a": 8.715, "c": 23.676}, "sites": [["Rb", "3a", 0, 0, 0], ["Rb", "9e", 0.5, 0, 0], ["La", "3b", 0, 0, 0.5], ["Np", "9d", 0.5, 0, 0.5], ["Se", "6c", 0, 0, 0.2337], ["Se", "18h", 0.1645, 0.8355, 0.099]], "relaxed_in": "r²SCAN+rVV10", "starting_structure": "a calculated one from the Alexandria database"}, "ground_state": {"method": "r²SCAN+rVV10", "program": "dft", "energy_above_hull_meV_per_atom": 0, "magnetic_order": "ferromagnetic", "kind_of_order_is_decided_in_this_method": false}, "notes_on_the_results": {"notes": ["At Np the calculation gives a quadrupole coupling eQVzz of +18.44 mm/s, from Vzz = +9.42 at 61° to its shortest bond (to Se) and η = 0.49, with Vzz in 10²¹ V/m².", "No quadrupole coupling is given as a value, since the f shell may be partly filled, and this calculation can't be relied on for which of its orbitals are filled.", "No hyperfine field is given, since at Np it usually comes mostly from the 5f electrons' orbital moment, which needs spin–orbit coupling.", "The remaining notes are on the crystal's structure and ground state.", "The magnetic order is undecided, since the lowest states are too close to rank with confidence.", "The gap depends on the order: in r²SCAN+rVV10 and on the same k-points, another state, with opposed spins and no net moment, has a gap that is 0.19 eV wider."]}, "run_times": {"this_property": ["r²SCAN+rVV10 single point with electric field gradients (16 atoms, 256 k-points, spin-polarised, 800 eV cutoff): 11 min on 16 vCPUs (Intel Xeon)."]}}